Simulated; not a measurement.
{"formula": "In3HfF9", "space_group": "Cc", "property": "spin–orbit splittings at the band edges", "method": {"name": "r²SCAN with spin–orbit coupling", "program": "dft", "known_error": "In our tests on 11 semiconductors with no atom heavier than tellurium, r²SCAN's split-off energies were typically 5% under the measured ones (in Carrier and Wei, arXiv:cond-mat/0403409), while its gaps are usually too narrow, and its spin splittings have had only one test against measurement (Sakano et al., arXiv:1205.3005)."}, "notes": ["The bands, and so the gap, were made self-consistent with spin–orbit coupling, with no atom moved.", "Coordinates of k are in the reciprocal axes of the conventional cell.", "The remaining notes are on the crystal's structure and ground state.", "The gap of a halide in r²SCAN is typically 25 to 35% too narrow, by our tests."], "structure": {"cell": {"a": 14.493, "b": 6.651, "c": 10.814, "beta": 108.64}, "sites": [["In", "4a", 0, 0.0017, 0], ["In", "4a", 0.0205, 0.4122, 0.9563], ["In", "4a", 0.1367, 0.131, 0.3844], ["Hf", "4a", 0.3054, 0.3195, 0.1656], ["F", "4a", 0.0712, 0.0225, 0.7023], ["F", "4a", 0.0914, 0.4443, 0.3397], ["F", "4a", 0.1798, 0.4718, 0.1014], ["F", "4a", 0.2459, 0.1969, 0.2976], ["F", "4a", 0.2527, 0.1281, 0.0203], ["F", "4a", 0.3687, 0.49, 0.0627], ["F", "4a", 0.3745, 0.4899, 0.8113], ["F", "4a", 0.4107, 0.1217, 0.2461], ["F", "4a", 0.4668, 0.1856, 0.9983]], "relaxed_in": "r²SCAN", "starting_structure": "a calculated one from the Alexandria database"}, "values": {"r²SCAN_gap_without_the_coupling_eV": 2.46, "r²SCAN_gap_with_the_coupling_eV": 2.45, "valence_top_at": "near k = (0.08, 0, 0.21)", "conduction_bottom_at": "near k = (0.17, 0.33, 0)", "valence_spin_splitting_meV": 3, "valence_spin_splitting_coefficient_α_eV_Å": 0.08, "conduction_spin_splitting_meV": 12}, "ground_state": {"method": "r²SCAN", "program": "dft", "energy_above_hull_meV_per_atom": 68, "magnetic_order": "none"}, "notes_on_the_results": {"notes": ["Without the coupling, neither edge is a threefold level that lies clear of the other bands, so no split-off energy is given.", "Spins at the valence edge: the band's two branches lie 2.8 meV apart. The edge lies 0.145 Å⁻¹ from Γ, where time reversal makes them meet, and 1.0 meV higher than the band there. Near Γ they part by 2αk, with a linear coefficient α of 0.08 eV Å along [0 1 0] and next to nothing across it. The edge was found in a direction in which α is under 0.05 eV Å. The spins keep mostly to one axis, roughly along [2 0 3]. Their component along it makes up 97% of their squared length, with each direction of k weighted by its splitting squared. Rashba's pattern makes up 44% of the spins' squared length, with the same weights.", "Spins at the conduction edge: the band's two branches lie 12 meV apart. The edge is a valley away from the k-points at which time reversal makes them meet, so it has no linear coefficient. Of such points the band comes nearest to the edge at the zone-boundary point k = (0.5, 0.5, 0), 26 meV higher, near which its branches part by 2αk, with α of 0.06 eV Å roughly along [0 1 −2] and under 0.05 across it."]}, "run_times": {"this_property": ["r²SCAN+SOC single point with band energies (26 atoms, 30 k-points, with a search for the band edges over many further k-points): 2.1 min on 16 vCPUs (AMD EPYC)."]}}